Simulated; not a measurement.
{"formula": "La2Zn5Si3", "space_group": "P-4m2", "property": "relaxed structure and formation energy", "method": {"name": "r²SCAN", "program": "our DFT code", "known_error": "On alloys and other crystals with few anions or none in our tests, it missed measured formation enthalpies by 0.05 eV per atom and volumes by 1.5% on average. Its competing phases and elements may have used any of our builds. Put on one zero, their energies agreed within 0.13 meV per atom in nine of ten, but about one magnetic run in fifty ended in another state."}, "notes": ["A learned potential took the relaxation's first steps, and DFT finished it. No distortion of lower symmetry was looked for, except any that an order of spins or orbitals brings, so the crystal may be unstable against one.", "The hull is built from a list of measured and predicted phases of these elements, in the same method. Most of those were relaxed by a learned potential and then loosely by DFT, which in a few left the potential's cell as it was.", "The states at the Fermi level are averaged over about 0.1 eV.", "A label such as Zn1 counts that element's sites, in the structure's order.", "The formation energy is relative to double hcp La, hcp Zn and diamond Si."], "values": {"formation_energy_eV_per_atom": -0.398, "energy_above_hull_meV_per_atom": 113, "cohesive_energy_eV_per_atom": 3.32, "band_gap_eV": 0.0, "states_at_fermi_level_per_eV_per_atom": 0.31, "unenhanced_sommerfeld_coefficient_mJ_per_K2_per_mol_of_atoms": 0.72, "density_g_per_cm3": 6.08, "volume_Å3_per_atom": 18.83, "magnetic_order": "none", "dimensions_of_bonding": 3, "is_polar": false, "nearest_neighbours_Å": {"Zn–Si": 2.44, "Si–Si": 2.5, "Zn–Zn": 2.53, "La–Zn": 3.27}, "neighbours": {"La": "10 Zn (2 at 3.27, 4 at 3.31 and 4 at 3.33 Å) and 6 Si (2 at 3.27 and 4 at 3.31 Å) [1 more Si at 3.67 Å]", "Zn1 and Zn2": "8 Zn (4 at 2.53 and 4 at 3.08 Å) and 4 La at 3.33 Å", "Zn3": "8 Si (4 at 2.50 and 4 at 3.08 Å) and 4 La at 3.27 Å", "Zn4": "1 Si at 2.44 Å, 4 Zn at 2.53 Å and 4 La at 3.31 Å", "Si1": "4 Si at 2.50 Å, 4 Zn at 3.08 Å and 4 La at 3.27 Å", "Si2": "3 Zn (1 at 2.44 and 2 at 2.50 Å), 2 Si at 2.50 Å and 4 La at 3.31 Å [1 more La at 3.67 Å]"}, "lowest_mixture_of_other_formulas": [{"formula": "La2Zn6Si3", "space_group": "P-62m", "share_of_atoms": 0.864, "formation_energy_eV_per_atom": -0.476, "structure_is_by_analogy": true}, {"formula": "La3Zn2Si4", "space_group": "C2/m", "share_of_atoms": 0.129, "formation_energy_eV_per_atom": -0.773, "structure_is_from": "Alexandria"}, {"formula": "Si", "share_of_atoms": 0.007}], "energy_above_that_mixture_meV_per_atom": 113}, "structure": {"cell": {"a": 4.355, "c": 9.924}, "sites": [["La", "2g", 0, 0.5, 0.2538], ["Zn", "1a", 0, 0, 0], ["Zn", "1b", 0.5, 0.5, 0], ["Zn", "1c", 0.5, 0.5, 0.5], ["Zn", "2g", 0, 0.5, 0.8696], ["Si", "1d", 0, 0, 0.5], ["Si", "2g", 0, 0.5, 0.6234]], "relaxed_in": "r²SCAN", "before_relaxation": {"source": "a calculated one from the Alexandria database", "space_group": "P-4m2", "cell": {"a": 4.401, "c": 9.908}, "sites": [["La", "2g", 0, 0.5, 0.2595], ["Zn", "1a", 0, 0, 0], ["Zn", "1b", 0.5, 0.5, 0], ["Zn", "1c", 0.5, 0.5, 0.5], ["Zn", "2g", 0, 0.5, 0.8671], ["Si", "1d", 0, 0, 0.5], ["Si", "2g", 0, 0.5, 0.6203]]}}, "repeats": [{"of": "relaxation and ground state", "report": ["VASP relaxed La₂Zn₅Si₃ again in r²SCAN, from our DFT code's structure but with its own starting spins, with VASP's own PAW files and energies of the elements. Our DFT code's values are in brackets.", "It has space group P-4m2, with a = 4.356 Å (4.355 Å), c = 9.932 Å (9.924 Å), and no atom shifted by more than 0.003 Å within the cell.", "Formation energy: −0.397 eV per atom (−0.398).", "Volume: 18.84 Å³ per atom (18.83).", "Gap: 0.00 eV (0.00)."], "run_times": {"this_calculation": ["The learned potential PET-OMat, finite-difference Hessian to precondition DFT's relaxation, 2 runs (10 atoms): 14 to 16 s each on 4 vCPUs (AMD EPYC)."]}}], "notes_on_the_results": {"notes": ["Another structure of this formula, one built by analogy with a form of Sr₂Zn₅Si₃, in space group P4mm, lies 104 meV per atom below the crystal. That structure has a formation energy of −0.502 eV per atom and 18.6 Å³ per atom, and is listed with 10 atoms in its primitive cell. On its own mesh of k-points, that structure's gap is zero in r²SCAN.", "No lower state came from starting with parallel or opposed spins."]}, "run_times": {"relaxation_and_ground_state": ["The learned potential PET-MAD, first guess at the structure, which DFT may not use (10 atoms): 13 s on 4 vCPUs (Intel Xeon).", "Our DFT code, r²SCAN single point, 8 runs (10 atoms): from 8 s (196 k-points, light settings) to 36 s (486 k-points) on 4 vCPUs (Intel Xeon), summing to 3.2 min.", "Our DFT code, r²SCAN single point, 4 runs (20 atoms, spin-polarised, light settings): from 15 s (96 k-points) to 29 s (98 k-points) on 16 vCPUs (Intel Xeon), summing to 80 s.", "Our DFT code, r²SCAN relaxation (10 atoms, 196 k-points, 6 steps): 23 s on 4 vCPUs (Intel Xeon).", "Our DFT code, r²SCAN single point with band energies (10 atoms, 256 k-points, bands at 126 k-points): 15 s on 16 vCPUs (Intel Xeon).", "Together these used 40 vCPU-minutes."]}}